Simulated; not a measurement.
{"formula": "C19H11Cl2CuN3OS2", "space_group": "P-1", "property": "relaxed structure and formation energy", "method": {"name": "r²SCAN+rVV10", "program": "dft", "known_error": "On molecular and organic crystals with hydrogen in our tests, none with a Hubbard U, it put 14 formation energies 0.1 eV per atom below their measured enthalpies, and made volumes 5% too small, on average. Its competing phases and elements may have used any of our builds. Put on one zero, their energies agreed within 0.13 meV per atom in nine of ten, but about one magnetic run in fifty ended in another state."}, "notes": ["The hull is built from a list of measured and predicted phases of these elements, in the same method. Most of those were relaxed by a learned potential and then loosely by DFT, which in a few left the potential's cell as it was.", "In our tests the cohesive energies of 22 transition metals missed by 0.4 eV per atom on average, and a compound carries its elements' errors in proportion.", "The formation energy leaves out zero-point energy, which matters with so much hydrogen.", "The cohesive energy is relative to free atoms, and not to free molecules.", "An organic compound can lie far above the hull and still keep, since its bonds change only over high barriers.", "The groups are judged by their atoms' distances, and leave out bonds to metals.", "A label such as C1 counts that element's sites, in the structure's order.", "The formation energy is relative to fcc Cu, graphite, O₂ molecules, N₂ molecules, H₂ molecules, orthorhombic S₈ and Cl₂ molecules.", "Our list of phases has no other structure of this formula, so none was compared.", "r²SCAN binds monovalent Cu in halides too weakly against divalent Cu and the metal, by 0.3 to 0.5 eV for each Cu atom in our tests against measurement. So it makes the real CuCl, CuBr and CuI unstable, and halides with less Cu too stable.", "Without a U, the gap in r²SCAN+rVV10 of a compound with moments on an open d shell can be several times too narrow.", "r²SCAN+rVV10 can choose the wrong magnetic order, or give one to a crystal that really has none."], "caution": "Some of these results are doubtful; see the notes after them.", "values": {"formation_energy_eV_per_atom": -0.051, "energy_above_hull_meV_per_atom": 285, "cohesive_energy_eV_per_atom": 5.24, "band_gap_eV": 1.46, "gap_is_direct": true, "least_direct_gap_eV": 1.46, "density_g_per_cm3": 1.83, "volume_Å3_per_atom": 11.53, "magnetic_order": "antiferromagnetic", "kind_of_order_is_decided_in_this_method": false, "net_moment_μB_per_formula_unit": 0.0, "covalent_groups_of_non_metals_per_formula_unit": {"C19H11N3OS2": 1}, "dimensions_of_bonding": 0, "is_polar": false, "nearest_neighbours_Å": {"C–H": 1.08, "C–N": 1.33, "C–O": 1.36, "C–C": 1.37, "C–S": 1.71, "Cu–N": 1.96, "Cu–Cl": 2.23}, "neighbours": {"Cu": "3 N (1 at 1.96 and 2 at 2.03 Å) and 2 Cl at 2.23 and 2.46 Å [CuN₃Cl₂ square pyramid]", "C1 and C9": "1 N at 1.34 Å and 2 C at 1.38 to 1.45 Å", "C2 and C8": "1 N at 1.33 Å, 1 C at 1.45 Å (N–C–C 117 to 118°) and 1 S at 1.71 Å", "C3, C5, C6, C7, C15, C16 and C17": "1 H at 1.08 to 1.09 Å and 2 C at 1.37 to 1.43 Å (C–C–C 106 to 121°)", "C4 and C12": "1 H at 1.08 Å, 1 N at 1.35 Å and 1 C at 1.37 Å (N–C–C 114°)", "C10 and C14": "1 H at 1.08 to 1.09 Å, 1 C at 1.37 Å and 1 S at 1.71 Å (C–C–S 110°)", "C11 and C13": "3 C at 1.40 to 1.44 Å", "C18 and C19": "1 O at 1.36 to 1.38 Å and 2 C at 1.37 to 1.44 Å", "O": "2 C at 1.36 and 1.38 Å (106° apart)", "N1, N2 and N3": "2 C at 1.33 to 1.35 Å (112 to 121° apart) and 1 Cu at 1.96 to 2.03 Å", "H1, H2, H3, H4, H5, H6, H7, H8, H9, H10 and H11": "1 C at 1.08 to 1.09 Å", "S1 and S2": "2 C at 1.71 Å (90° apart)", "Cl1 and Cl2": "1 Cu at 2.23 to 2.46 Å"}, "lowest_mixture_of_other_formulas": [{"formula": "C", "share_of_atoms": 0.474}, {"formula": "NH4Cl", "space_group": "P-43m", "share_of_atoms": 0.308, "formation_energy_eV_per_atom": -0.706, "structure_is_from": "the Materials Project"}, {"formula": "NH4CH2O2N", "space_group": "Ibam", "share_of_atoms": 0.141, "formation_energy_eV_per_atom": -0.731, "structure_is_from": "the Materials Project"}, {"formula": "CuS2", "space_group": "Pnnm", "share_of_atoms": 0.077, "formation_energy_eV_per_atom": -0.214, "structure_is_from": "the Materials Project"}], "energy_above_that_mixture_meV_per_atom": 285}, "structure": {"cell": {"a": 7.851, "b": 10.949, "c": 11.181, "alpha": 110.51, "beta": 92.82, "gamma": 89.99}, "sites": [["Cu", "2i", 0.1008, 0.3734, 0.1002], ["C", "2i", 0.0659, 0.4058, 0.73], ["C", "2i", 0.0926, 0.6437, 0.2415], ["C", "2i", 0.09, 0.8804, 0.6628], ["C", "2i", 0.096, 0.8907, 0.0352], ["C", "2i", 0.1334, 0.7522, 0.5982], ["C", "2i", 0.1884, 0.3384, 0.6481], ["C", "2i", 0.2027, 0.9843, 0.6761], ["C", "2i", 0.2262, 0.7304, 0.8887], ["C", "2i", 0.232, 0.5971, 0.7994], ["C", "2i", 0.2427, 0.9558, 0.0307], ["C", "2i", 0.293, 0.7286, 0.5449], ["C", "2i", 0.3322, 0.6182, 0.1373], ["C", "2i", 0.3393, 0.4051, 0.644], ["C", "2i", 0.3424, 0.7496, 0.2015], ["C", "2i", 0.3629, 0.5365, 0.723], ["C", "2i", 0.3625, 0.9632, 0.6247], ["C", "2i", 0.3766, 0.6165, 0.464], ["C", "2i", 0.4032, 0.8349, 0.5605], ["C", "2i", 0.4727, 0.3393, 0.5634], ["O", "2i", 0.4532, 0.2063, 0.5042], ["N", "2i", 0.087, 0.5325, 0.7998], ["N", "2i", 0.0874, 0.7649, 0.9553], ["N", "2i", 0.1916, 0.5596, 0.1599], ["H", "2i", 0.0342, 0.1015, 0.2966], ["H", "2i", -0.0097, 0.9302, 0.0943], ["H", "2i", 0.0436, 0.6738, 0.5895], ["H", "2i", 0.1695, 0.2365, 0.59], ["H", "2i", 0.1672, 0.0836, 0.7291], ["H", "2i", 0.2766, 0.057, 0.0846], ["H", "2i", 0.3299, 0.5165, 0.4266], ["H", "2i", 0.4245, 0.5615, 0.0733], ["H", "2i", 0.4403, 0.8164, 0.1963], ["H", "2i", 0.4479, 0.0428, 0.6305], ["H", "2i", 0.4812, 0.5894, 0.7255], ["S", "2i", 0.1695, 0.8002, 0.2924], ["S", "2i", 0.3734, 0.8542, 0.9227], ["Cl", "2i", 0.2441, 0.2933, 0.2578], ["Cl", "2i", 0.2702, 0.2914, 0.9371]], "relaxed_in": "r²SCAN+rVV10", "before_relaxation": {"source": "a measured one from the Crystallography Open Database", "space_group": "P-1", "cell": {"a": 7.908, "b": 11.147, "c": 11.573, "alpha": 111.37, "beta": 92, "gamma": 90.22}, "sites": [["Cu", "2i", 0.1026, 0.37, 0.0966], ["C", "2i", 0.0677, 0.4108, 0.7332], ["C", "2i", 0.0922, 0.6393, 0.239], ["C", "2i", 0.0969, 0.8746, 0.661], ["C", "2i", 0.0995, 0.8919, 0.0366], ["C", "2i", 0.1379, 0.7482, 0.5954], ["C", "2i", 0.1896, 0.3446, 0.6532], ["C", "2i", 0.2084, 0.9759, 0.6737], ["C", "2i", 0.2243, 0.7327, 0.8912], ["C", "2i", 0.2304, 0.5998, 0.8014], ["C", "2i", 0.2443, 0.9537, 0.0322], ["C", "2i", 0.2952, 0.7247, 0.5403], ["C", "2i", 0.3312, 0.6175, 0.1387], ["C", "2i", 0.3384, 0.41, 0.6482], ["C", "2i", 0.3383, 0.7459, 0.2025], ["C", "2i", 0.3594, 0.5403, 0.7255], ["C", "2i", 0.3648, 0.955, 0.6221], ["C", "2i", 0.3791, 0.6133, 0.4597], ["C", "2i", 0.4038, 0.8284, 0.5554], ["C", "2i", 0.4729, 0.3448, 0.5679], ["O", "2i", 0.4521, 0.2128, 0.5095], ["N", "2i", 0.0865, 0.5357, 0.8023], ["N", "2i", 0.0878, 0.7672, 0.9568], ["N", "2i", 0.191, 0.5572, 0.1594], ["H", "2i", 0.0076, 0.1075, 0.3025], ["H", "2i", 0.0142, 0.9313, 0.0901], ["H", "2i", 0.0634, 0.6808, 0.5881], ["H", "2i", 0.173, 0.2582, 0.6037], ["H", "2i", 0.1764, 0.0598, 0.7182], ["H", "2i", 0.2706, 0.0391, 0.0806], ["H", "2i", 0.3393, 0.5285, 0.4319], ["H", "2i", 0.4145, 0.5739, 0.0853], ["H", "2i", 0.4254, 0.8005, 0.1986], ["H", "2i", 0.4402, 0.0225, 0.6316], ["H", "2i", 0.4585, 0.5854, 0.7253], ["S", "2i", 0.1649, 0.7945, 0.2917], ["S", "2i", 0.3734, 0.8521, 0.9241], ["Cl", "2i", 0.241, 0.2943, 0.25], ["Cl", "2i", 0.2651, 0.2919, 0.9329]]}}, "measured": ["Measured at an unlisted temperature: a = 7.908 Å, b = 11.147 Å, c = 11.573 Å, α = 111.37°, β = 92.00° and γ = 90.22° (Li et al., Dalton transactions, 2013; COD 7022953). The relaxed volume is 5.3% smaller. In the measured cell, the relaxed fractional coordinates put every atom but H within 0.10 Å of its measured place, and every H within 0.27 Å. A measured place of H is often rough, above all where it was found with X-rays, which hardly see H and put it too near the atom that it is bonded to."], "notes_on_the_results": {"notes": ["DFT reaches this structure both by itself and after a learned potential has taken the relaxation's first steps. No distortion of lower symmetry was looked for, except any that an order of spins or orbitals brings, so the crystal may be unstable against one.", "The lowest orders that were compared lie within 1 meV per magnetic atom of each other, so in this method the crystal would order only below about 10 K, if at all, unless other pairs of spins couple more strongly.", "Its volume ends 5% smaller than in the measured structure from which it began. The calculation leaves out thermal and zero-point expansion.", "The strongest bonds, judged by their lengths, form separate CuC₁₉ON₃H₁₁S₂Cl₂ groups, and the shortest contact between those is H–H at 2.13 Å. Between atoms other than H it is C–C at 3.13 Å.", "The magnetic order is undecided, since the lowest states are too close to rank with confidence.", "The band gap is direct, at the zone-boundary point k = (0, 0, 0.5). The valence bands are as high at the zone-boundary point k = (0, 0.5, −0.5), to within 0.01 eV. Here k is in the reciprocal axes of the conventional cell."]}, "run_times": {"relaxation_and_ground_state": ["The learned potential PET-MAD, first guess at the structure, which DFT may not use (78 atoms): 40 s on 4 vCPUs (AMD EPYC).", "r²SCAN+rVV10 single point, 23 runs: from 14 s (78 atoms, 8 k-points, light settings) to 80 s (156 atoms, 4 k-points, spin-polarised, light settings) on 16 vCPUs (Intel Xeon), summing to 13 min.", "r²SCAN+rVV10 relaxation, 5 runs (78 atoms, spin-polarised): from 40 s (12 k-points, 2 steps) to 3.4 min (8 k-points, 10 steps) on 16 vCPUs (Intel Xeon), summing to 8.7 min.", "r²SCAN+rVV10 single point with band energies, 2 runs (78 atoms, 48 k-points, spin-polarised): 4.2 min (bands at 29 k-points) and 4.8 min (bands at 83 k-points) on 16 vCPUs (Intel Xeon).", "Together these used 8.3 vCPU-hours."]}}